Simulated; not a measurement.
{"formula": "Y2S3", "space_group": "P2_1/m", "property": "an insulator's band gap by Slater's half-occupation idea, a semilocal stand-in for GW", "method": {"name": "the DFT-1/2 method, starting from the crystal as relaxed in r²SCAN", "program": "VASP 6.6.1; Quantum ESPRESSO 7.5 for the free atoms' tabulated potentials", "run_in": "PBEsol-1/2", "in_general": "Ferreira, Marques and Teles's method (2008) adds to PBEsol the change in an atom's potential on losing half an electron, cut off to give the widest gap. It is self-consistent, without spin–orbit coupling. Against Tran and Blaha's measured gaps (2017), ours average 0.3 eV too wide for 32 semiconductors (at worst 1.0), and too narrow for five wide-gap oxides (0.5), seven wide-gap halides (1.0), and copper(I) oxide and halides (0.9). Quantum ESPRESSO's atomic code gives that change in the potential, and VASP the levels. Our own scripts trim the change, add it to the PAW data, choose the shells and radii, and find the band edges.", "caveats": ["Its base functional and its rule for d shells were kept here partly because the alternatives overshot measured gaps further, and this crystal may have been among those compared."]}, "values": {"band_gap_in_PBEsol-1/2_in_eV": 2.87, "excess_of_the_least_direct_gap_over_the_band_gap_in_PBEsol-1/2_in_eV": 0}, "structure": {"cell": {"a": 10.201, "b": 4.033, "c": 17.646, "beta": 98.63}, "sites": [["Y", "2e", 0.013, 0.25, 0.101], ["Y", "2e", 0.3112, 0.25, 0.4798], ["Y", "2e", 0.3126, 0.25, 0.7796], ["Y", "2e", 0.3757, 0.25, 0.0699], ["Y", "2e", 0.6702, 0.25, 0.7185], ["Y", "2e", 0.9513, 0.25, 0.3852], ["S", "2e", 0.1323, 0.25, 0.9687], ["S", "2e", 0.1816, 0.25, 0.3184], ["S", "2e", 0.2306, 0.25, 0.6273], ["S", "2e", 0.4484, 0.25, 0.9248], ["S", "2e", 0.4928, 0.25, 0.2319], ["S", "2e", 0.5491, 0.25, 0.5757], ["S", "2e", 0.7897, 0.25, 0.8687], ["S", "2e", 0.8619, 0.25, 0.2177], ["S", "2e", 0.8844, 0.25, 0.5327]], "relaxed_in": "r²SCAN", "starting_structure": "a measured one from the Crystallography Open Database"}, "notes_on_the_results": {"notes": ["Band gap in PBEsol-1/2, by VASP, on the structure that r²SCAN gave: 2.87 eV, direct, at Γ.", "In plain PBEsol, the valence top's projection on the atoms' orbitals is 95% S p. Half an electron was taken from S 3p.", "The radius was scanned on a coarser k-mesh, where plain PBEsol gives a gap of 1.40 eV. With S 3p's potential cut off at 1.57, 1.83 and 2.14 Å, the gap is 2.64, 2.86 and 2.75 eV, so 1.88 Å was taken, at the peak of a curve through those.", "With the correction, the projection is 96% S p at the valence top, and 70% Y d and 16% S d at the conduction bottom.", "Band gap in r²SCAN itself, by our DFT code in the ground state: 1.87 eV, direct, at Γ."]}, "run_times": {"this_calculation": ["VASP, PBEsol-1/2 ground state and band-edge search, with the coarser runs that choose the correction (30 atoms, 16 k-points): 30 min on 16 vCPUs (AMD EPYC)."]}}